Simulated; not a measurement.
{"formula": "CuZn2IrO6", "space_group": "P2_1/c", "property": "band gap and magnetic moments under pressure", "method": {"name": "r²SCAN, from cells of slightly less and more volume with the shape and atoms relaxed, at 0 K", "program": "dft", "known_error": "In our tests of r²SCAN on nine mostly stiff crystals without moments, the gap's dE/d ln V was on average 1.0 eV from the measured one and its dE/dP 7 meV per GPa, though a soft crystal's error per GPa can be many times that, and those tests say nothing of a magnet's slopes."}, "notes": ["The remaining notes are on the crystal's structure and ground state.", "r²SCAN binds monovalent Cu in oxides too weakly against divalent Cu and the metal, by about 0.1 eV for each Cu atom in our test against measurement. So it makes Cu₂O unstable against CuO and Cu, though the real one is stable.", "The ground state's band edges weren't searched for again with spin–orbit coupling, so its gap with that may be too wide. The ground state's two gaps alone don't show whether spin–orbit coupling has inverted the bands.", "The magnetic orders were compared without spin–orbit coupling, which is strong on Ir, and can change which is lowest.", "r²SCAN can choose the wrong magnetic order, or give one to a crystal that really has none."], "caution": "Some of these results are doubtful; see the notes after them.", "structure": {"cell": {"a": 4.85, "b": 4.964, "c": 10.036, "beta": 120.01}, "sites": [["Cu", "2a", 0, 0, 0], ["Zn", "4e", 0.2643, 0.0432, 0.7375], ["Ir", "2d", 0.5, 0, 0.5], ["O", "4e", 0.1508, 0.1126, 0.3074], ["O", "4e", 0.2403, 0.6968, 0.0614], ["O", "4e", 0.3946, 0.2005, 0.1056]], "relaxed_in": "r²SCAN", "starting_structure": "a calculated one from the Alexandria database"}, "values": {"gap_slope_with_pressure_meV_per_GPa": -1.9, "gap_slope_with_log_volume_eV": 0.26, "least_direct_gap_slope_with_log_volume_eV": 0.58, "log_moment_slope_with_log_volume": 0.68, "hydrostatic_bulk_modulus_GPa": 138}, "ground_state": {"method": "r²SCAN", "program": "dft", "energy_above_hull_meV_per_atom": 66, "band_gap_eV": 0.19, "band_gap_with_spin_orbit_eV": 0.12, "magnetic_order": "antiferromagnetic"}, "notes_on_the_results": {"notes": ["With 1% less and more volume (steps of 0.01 in ln V), and the shape and atoms relaxed, in the same magnetic order, the pressure changes by +1.40 and −1.37 GPa, which is a bulk modulus of 138 GPa. Each 1% of volume changes a by 0.13%, b by 0.09% and c by 0.65%, and the angles too.", "The r²SCAN gap changes by −3 meV when squeezed and by +2 meV when stretched, so dE/d ln V is 0.26 eV and dE/dP is −1.9 meV per GPa.", "The least direct gap changes by −6 meV when squeezed and by +5 meV when stretched, so its dE/d ln V is 0.58 eV and its dE/dP is −4.2 meV per GPa.", "The integral of the spin density's size, which is 0.21 μB per atom, changes by −0.67% when squeezed and by +0.69% when stretched, so d ln m/d ln V is 0.68.", "A slope of under 1 eV in the volume is within the method's error, so even its sign is unsure.", "Spin–orbit coupling may invert the bands, and these values, which leave it out, could then be far off.", "The remaining notes are on the crystal's structure and ground state.", "Without a U, the gap in r²SCAN of a compound with moments on an open d shell can be several times too narrow."]}, "run_times": {"this_property": ["r²SCAN relaxation in a fixed cell, 7 runs (40 atoms, 108 k-points, spin-polarised): from 80 s (1 step) to 6.2 min (5 steps) on 16 vCPUs, summing to 21 min.", "r²SCAN single point with band energies, 3 runs (40 atoms, 108 k-points, bands at 127 k-points, spin-polarised): 1.8 to 4.3 min each on 16 vCPUs, summing to 10 min.", "Together these used 8.3 vCPU-hours."]}}